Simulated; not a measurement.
{"property": "migration barrier of a dopant or an impurity", "host": "GaN", "host_structure": "wurtzite", "guest": "Ca", "defect": "interstitial Ca", "charge": 2, "unpaired_electrons": 0, "choice_of_charge": "Only this charge was tried. It needn't be the stable one at a given Fermi level.", "definition": "The highest point of the lowest path that was found on which the guest can travel without end in at least one direction, counted from the defect's lowest form (a form is a relaxed local minimum), at a fixed charge and spin. As for diffusion in equilibrium, the path needn't pass through that form, though a guest that starts there has to get out of it first. The guest may take a host atom's site while that atom stays beside it (within 3.3 Å for the lowest form, unless the path has a lower one, and about 4.7 Å on the way, or 0.3 Å more in the larger cell). It leaves out the energy to form the defect, and any trapping at others.", "method": "Plane-wave PAW DFT in our DFT code, on the host's r²SCAN lattice, with the supercell fixed and all atoms free. Forms were relaxed from many starts and joined by climbing-image elastic bands, in r²SCAN at 420 eV, in 96 sites with one mean-value k-point. The search then went on from its low forms and hops in 300 sites with one mean-value k-point. In all it took 94 relaxations and 60 bands in r²SCAN. r²SCAN's barrier is from single points on the deciding structures, at 520 eV with 2×2×2 k-points. HSE06's adds to each of those the change from r²SCAN to HSE06 in the 96-site cell, where both relaxed the forms and the bands. HSE06 had no search of its own. The barrier has no spin polarisation. Single points at 420 eV, with the searches' k-points, then tested the lowest form and the highest saddle against r²SCAN's triplet and, if that lay under 2.5 eV above, against a start with opposite spins. Warnings about magnetism can come from those. A charged cell has a uniform background, and no correction, which would nearly cancel in a barrier. There is no zero-point, thermal, spin–orbit or added dispersion term.", "known_errors": "Against measured barriers of interstitials, r²SCAN missed 13 in covalent semiconductors, mostly silicon, by 0.11 eV on average (at worst 0.75 too low); 5 of H, Li and He in TiO₂, SnO₂ and In₂O₃ by 0.42 eV on average (at worst 1.15 too low); and 10 loosely measured ones, most in nitrides, by 0.43 eV on average (at worst 1.15 too low). HSE06 did about as well. None was of a halogen or in HfO₂, ZrO₂ or Al₂O₃, and a measured barrier can include trapping or be along a harder direction. The search can miss a lower form or path. A second one, with other random starts and twice the effort, moved 3 of 97 barriers by over 0.1 eV. VASP, on the same structures, came within 0.02 eV of 18 r²SCAN barriers of closed-shell defects in hosts with a gap, on average, and 0.11 at worst.", "migration_barrier_eV": {"r2SCAN": 1.31, "HSE06": 1.29}, "r2SCAN_barrier_is_for_travel": "within the (0 0 1) plane", "directions": {"about": "These are r²SCAN's as relaxed, and those by extent count from form A. Directions and planes are in the conventional cell, and stand for their equivalents, which together may span more dimensions than one path does. All but the lowest had a lighter search, and so are upper bounds.", "r2SCAN_barriers_by_extent_of_travel_eV": {"within the (0 0 1) plane": 1.31, "in all three dimensions": 1.91}}, "path": {"about": "Structures and energies here are r²SCAN's as relaxed, before the final single points, and energies count from form A. A letter stands for all of a form's copies by symmetry, and a hop may be taken either way. Up to five of the lowest forms are listed, with those on the path. Other atoms than those named may lie well off their sites.", "forms": {"A": {"r2SCAN_energy_eV": 0.0, "is": "Ca between the sites. Nearest to the guest are 3 N at 2.15 Å, 3 Ga at 2.39 Å, 3 N at 2.41 Å and at least 3 Ga at 2.64 Å."}, "B": {"r2SCAN_energy_eV": 0.01, "is": "Ca between the sites. Nearest to the guest are 5 N at 2.09 to 2.35 Å and 3 Ga at 2.48 to 2.52 Å."}, "C": {"r2SCAN_energy_eV": 1.14, "is": "Ca 0.6 Å from a site of Ga, with a displaced Ga atom 2.5 Å from it. Nearest to the guest are 3 N at 2.08 to 2.26 Å, 1 Ga at 2.48 Å and 1 N at 2.51 Å."}, "D": {"r2SCAN_energy_eV": 1.47, "is": "Ca 0.4 Å from a site of Ga, with a displaced Ga atom 2.6 Å from it. Nearest to the guest are 2 N at 2.15 Å, 2 N at 2.37 to 2.38 Å and 1 Ga at 2.62 Å."}}, "hops": [{"hop": 1, "between": ["B", "A"], "largest_moves": "Ga by 0.8 Å", "r2SCAN_energies_along_it_eV": [0.01, 0.05, 0.1, 0.06, 0.0]}, {"hop": 2, "between": ["B", "B"], "largest_moves": "Ca by 2.6 Å", "r2SCAN_energies_along_it_eV": [0.01, 0.28, 1.06, 1.31, 1.03, 0.28, 0.01], "is_the_highest": true}], "a_sequence_of_hops_that_repeats": [1, 2, 1], "at_the_highest_saddle": "Nearest to the guest are 1 N at 2.03 Å, 1 Ga at 2.30 Å and 3 N at 2.43 to 2.48 Å."}, "r2SCAN_as_relaxed_by_sites_in_the_supercell_eV": {"96": 1.08, "300": 1.31, "96, for the larger cell's form and saddle": 1.03}, "structures": {"about": "The cells are the host's r²SCAN ones. The atoms are those within 4.5 Å of the guest, in Å from it, as r²SCAN relaxed them. The saddle needn't lie beside the lowest form.", "space_group": "P6_3mc (186)", "conventional_cell_ang": [[3.183, 0.0, 0.0], [-1.591, 2.757, 0.0], [0.0, 0.0, 5.183]], "supercell_ang": [[0.0, 0.0, 15.55], [15.915, 0.0, 0.0], [-7.957, 13.783, 0.0]], "lowest_form": ["Ca 0.00 0.00 0.00", "N 0.00 1.90 1.01", "N 1.64 -0.95 1.01", "N -1.65 -0.95 1.01", "Ga 0.00 2.11 -1.13", "Ga 1.83 -1.05 -1.13", "Ga -1.83 -1.06 -1.13", "N 1.58 0.91 -1.58", "N 0.00 -1.82 -1.58", "N -1.58 0.91 -1.58", "Ga 0.00 -1.97 1.76", "Ga 1.71 0.99 1.76", "Ga -1.71 0.99 1.76", "Ga 3.20 1.85 -0.94", "Ga 0.00 -3.70 -0.94", "Ga -3.20 1.85 -0.94", "N 3.22 1.86 1.01", "N 0.00 -3.72 1.01", "N -3.22 1.86 1.01", "Ga 0.00 -1.85 -3.56", "Ga 1.60 0.93 -3.56", "Ga -1.60 0.93 -3.56", "Ga 0.00 3.73 1.67", "Ga 3.23 -1.86 1.67", "Ga -3.23 -1.86 1.67", "N 1.60 0.92 3.65", "N -1.60 0.92 3.65", "N 0.00 -1.85 3.65", "N 0.00 3.85 -1.66", "N 3.34 -1.93 -1.66", "N -3.34 -1.93 -1.66"], "highest_saddle": ["Ca 0.00 0.00 0.00", "N 0.06 0.04 2.03", "Ga 0.07 0.04 -2.30", "N -1.53 -0.89 -1.66", "N 0.06 1.86 -1.64", "N 1.64 -0.88 -1.64", "Ga -1.64 -0.95 2.00", "Ga 0.07 2.00 1.98", "Ga 1.76 -0.94 1.98", "N -1.51 -2.66 1.07", "N -3.06 0.02 1.07", "Ga -3.13 0.04 -0.90", "Ga -1.53 -2.73 -0.90", "N -1.49 2.75 1.07", "N 1.64 -2.67 1.07", "Ga -1.54 2.79 -0.90", "Ga 1.65 -2.73 -0.90", "Ga 1.66 2.79 -0.89", "Ga 3.25 0.04 -0.89", "N 1.62 2.76 1.08", "N 3.20 0.03 1.08", "N -3.12 1.87 -1.53", "N 0.06 -3.63 -1.53", "Ga -3.11 1.87 1.74", "Ga 0.06 -3.63 1.74", "N 3.24 1.87 -1.53", "Ga 3.24 1.87 1.74", "N 0.06 0.04 -4.16", "Ga -1.74 -1.00 -3.67", "Ga 0.07 0.04 4.22", "Ga 0.06 2.11 -3.66", "Ga 1.86 -1.00 -3.66", "N -1.63 -0.94 3.89", "N 0.06 1.99 3.88", "N 1.76 -0.94 3.88"]}, "warnings_in_any_run_including_those_set_aside": {"cutoff_below_recommended": "The cutoff of 420 eV is below the recommended 500 eV.", "neb_end_point": "The first end point is at least 0.049 eV higher than another geometry on the same side of the energy maximum, so the barrier from this end point is underestimated.", "lost_moment": "An atom or the cell lost its initial magnetic moment."}, "run_times": ["a first look at one charge, with several r²SCAN relaxations side by side, in our DFT code (97 atoms): 151 s on 16 vCPUs (AMD EPYC).", "a stretch of the search, which is many r²SCAN relaxations and elastic bands, in our DFT code, 2 runs (97 to 301 atoms): 4,839 to 5,999 s each on 16 vCPUs (AMD EPYC).", "r²SCAN single point, in our DFT code, 2 runs (97 atoms): 18 to 39 s each on 16 vCPUs (AMD EPYC).", "r²SCAN single point, at the higher cutoff and on the finer mesh, in our DFT code, 2 runs (301 atoms): 418 to 468 s each on 16 vCPUs (AMD EPYC).", "relaxations in r²SCAN and then in HSE06, in our DFT code (97 atoms): 83 s on 16 vCPUs (AMD EPYC).", "elastic bands in r²SCAN and then in HSE06, with their ends' relaxations, in our DFT code (97 atoms): 498 s on 16 vCPUs (AMD EPYC).", "HSE06 single point, in our DFT code (97 atoms): 81 s on 16 vCPUs (AMD EPYC).", "r²SCAN single points that test a closed shell against spin-polarised states, in our DFT code, 3 runs (97 to 301 atoms): 59 to 456 s each on 16 vCPUs (AMD EPYC)."]}